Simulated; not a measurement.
{"formula": "Mn2CoIn", "space_group": "Imm2", "property": "electric field gradients and quadrupole couplings", "method": {"name": "r²SCAN", "program": "dft", "known_error": "In our tests on 74 crystals, none a known magnet or with a U, 83 quadrupole couplings lay typically 10% from the measured ones, but small ones can be far off, and in four salts with nearly degenerate d orbitals Fe's Mössbauer splittings were mostly 1.6 to 3 times too large."}, "notes": ["The gradients are for atoms at rest. Vzz is the tensor's principal value of largest size. A coupling is the size of eQVzz/h, for the isotope's tabulated quadrupole moment Q (Stone, IAEA, INDC(NDS)-0833, 2021). A site's number counts its element's sites in the structure's order.", "Spin–orbit coupling is left out, which can move the gradients at and beside In. In our tests it moved some heavy elements' by next to nothing, and Bi's in Bi₂Se₃ by over half.", "The gradients are those of the magnetic state, whose order, uneven filling of the orbitals or slight distortion can give a site a gradient or an asymmetry that the structure's symmetry forbids. Where it makes a site's atoms differ, the largest is given. An NQR line leaves out the hyperfine field of that order, which would split it.", "The remaining notes are on the crystal's structure and ground state.", "r²SCAN puts the magnetic metals Cr, Fe and Co too low in energy beside many of their compounds, so one that has been made can seem unstable, most of all where that element is among its competing phases.", "r²SCAN can give a metal moments that are too large, or that the real one lacks, and can choose the wrong order.", "r²SCAN's large moments on Mn made several metals' volumes over 5% too large in our tests."], "caution": "Some of these results are doubtful; see the notes after them.", "values": {"sites": {"Mn1": {"Vzz_1e21_V_per_m2": -2.0, "asymmetry": 0.84, "isotope": "55Mn", "quadrupole_coupling_size_MHz": 16.0, "highest_NQR_line_MHz": 4.33}, "Mn2": {"Vzz_1e21_V_per_m2": -2.52, "asymmetry": 0.93, "isotope": "55Mn", "quadrupole_coupling_size_MHz": 20.1, "highest_NQR_line_MHz": 5.38}, "Co": {"Vzz_1e21_V_per_m2": 0.79, "asymmetry": 0.06, "isotope": "59Co", "quadrupole_coupling_size_MHz": 8.03, "highest_NQR_line_MHz": 1.72}, "In": {"Vzz_1e21_V_per_m2": 3.91, "asymmetry": 0.72, "Vzz_axis": "along a", "isotope": "115In", "quadrupole_coupling_size_MHz": 72.9, "highest_NQR_line_MHz": 11.6}}}, "structure": {"cell": {"a": 3.29, "b": 4.349, "c": 8.462}, "sites": [["Mn", "2a", 0, 0, 0], ["Mn", "2b", 0, 0.5, 0.2471], ["Co", "2a", 0, 0, 0.5163], ["In", "2b", 0, 0.5, 0.7646]], "relaxed_in": "r²SCAN", "starting_structure": "a calculated one from the Materials Project"}, "ground_state": {"method": "r²SCAN", "program": "dft", "energy_above_hull_meV_per_atom": 124, "magnetic_order": "antiferromagnetic"}, "notes_on_the_results": {"notes": ["By Löwdin's projections, In's p orbital along the axis of Vzz holds 0.88 electrons, and the two across it 1.06 each on average. These counts move charge from anions to cations, so they compare only between sites with like neighbours, and to about 0.03 electron. In our tests an imbalance of under 0.2 electron followed the gradient poorly.", "At Mn1, Mn2 and Co, a coarser mesh of k-points may change the gradient by up to a quarter, or by 0.04 × 10²¹ V/m² where it is small.", "Where the asymmetry is near 1, Vzz's sign and axis say little.", "The remaining notes are on the crystal's structure and ground state.", "The crystal's relaxation began in space group F-43m with 4 atoms in the primitive cell, and didn't keep that symmetry.", "Against the structure on which the magnetic orders were first compared, the lowest one's relaxation strains the crystal by up to 35.1% and shifts atoms by up to 0.07 Å."]}, "run_times": {"this_property": ["r²SCAN single point with electric field gradients, 2 runs (8 atoms, spin-polarised): 48 s (1,540 k-points) and 2.0 min (3,276 k-points) on 16 vCPUs.", "r²SCAN single point (8 atoms, 704 k-points, spin-polarised): 51 s on 16 vCPUs (Intel Xeon).", "Together these used 59 vCPU-minutes."]}}